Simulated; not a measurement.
{"formula": "CaZn13", "space_group": "Fm-3c", "property": "a calculation that gave no result", "of": {"calculation": "the Boltzmann equation for a metal", "settings": {"spin-orbit": false, "functional": "r2SCAN"}}, "method": {"name": "An attempt at harmonic phonons and their coupling to the electrons by linear response in r²SCAN, without spin–orbit coupling, and then at the Boltzmann equation", "program": "dft"}, "structure": {"cell": {"a": 12.027}, "sites": [["Ca", "8a", 0.25, 0.25, 0.25], ["Zn", "8b", 0, 0, 0], ["Zn", "96i", 0, 0.1201, 0.1796]], "relaxed_in": "r²SCAN", "starting_structure": "a calculated one from the Materials Project"}, "ground_state": {"method": "r²SCAN", "program": "dft", "energy_above_hull_meV_per_atom": 4, "magnetic_order": "none"}, "notes_on_the_results": {"notes": ["No value is given. The calculation needed more memory than a run is given here."]}, "run_times": {"this_calculation": ["r²SCAN single point (28 atoms, 3×3×3 k-mesh): 11 s on 4 vCPUs (AMD EPYC).", "r²SCAN relaxation, 2 runs (28 atoms): 10 s (5×5×5 k-mesh, 2 steps) and 13 s (6×6×6 k-mesh, 3 steps) on 16 vCPUs (AMD EPYC).", "r²SCAN DFPT electron–phonon coupling with its ground state, Boltzmann resistivity and Eliashberg equations, out of memory (28 atoms, 108 k-points, 4-point q-mesh): 2.4 h on 60 vCPUs (Intel Xeon).", "r²SCAN DFPT electron–phonon coupling with its ground state, Boltzmann resistivity and Eliashberg equations, out of memory (28 atoms, 108 k-points, 4-point q-mesh): 1.8 h on 60 vCPUs (Intel Xeon).", "Together these used 255 vCPU-hours."]}}